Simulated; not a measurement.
{"step": "Ti(N(CH3)2)3(Cp)* → Ti(CH3NCH2)(N(CH3)2)2(Cp)* + H*", "covered_by": "Ti*, 32 in the cell, or 17.6 a nm²", "abbreviations": {"Cp": "cyclopentadienyl, C5H5"}, "face": "C54-TiSi₂(111)", "about": "Part of a network of reactions for the thermal atomic layer deposition of TiSi2 on itself. The slab was cut from the crystal at rev-vdW-DF2's lattice (a = 4.805, b = 8.267, c = 8.541 Å), and is 6.9 Å thick, with its lowest 42% of atoms held and Si outermost. In rev-vdW-DF2 it had the lowest surface energy of 26 endings of 9 low-index faces that aren't polar, each in its smallest cell, at chemical potentials midway between those of the film's equilibria with its two neighbouring solids. In rev-vdW-DF2's tests of this slab with Cl, CO and an adatom, a finer k-mesh than the energies' moved an energy of adsorption by up to 0.01 eV (1.1%), a wider cell (where the site was the same) by 0.006 eV (0.5%), and more held layers by 0.04 eV (3.5%), where the percentages are of those energies' mean size. The film is taken to be this form of the crystal, though it may grow in another, or be amorphous.", "method": "Plane-wave PAW DFT in our DFT code. rev-vdW-DF2 made the structures and vibrations, from starts that learned potentials proposed, and r²SCAN+rVV10, optB88-vdW and RPBE are single points on those structures. optB88-vdW is close kin to rev-vdW-DF2, so their agreement shows little. RPBE has no dispersion, so it binds large fragments too weakly, to the slab and to each other. A star marks what is adsorbed. Energies are electronic, with no zero-point energy unless they say so. PET-MAD ran with D3 dispersion. The slab is Ti32Si64, with its lowest 40 atoms held, in a cell of 1.82 nm² by 30 Å, with a dipole correction. Its k-mesh is 2×2 shifted for structures and 2×2 shifted for energies, which are extrapolated from a Gaussian smearing of 0.2 eV. Each energy had a search for lower electronic states. rev-vdW-DF2's also tested for a magnet, and the other methods have spin only where it found one. In a bond or a structure the slab's atoms are marked (s) and the layer's (l), and z is from the slab's highest atom under the layer alone. Atoms count as bonded within 1.22 times the sum of their covalent radii plus 0.1 Å, and hollows of different stacking aren't told apart. Wavenumbers are with the slab held still, so by the reduced mass the stretch of a bond to one of its atoms is too low, by up to about half where that atom is much the lighter. The layer is held still too, so the stretch of a heavy atom's bond to one of its light atoms can be several times too low. The layer serves as the surface. Its atoms stay near their places in the lowest arrangement found in which all touch the slab, and none of the slab's moves by over about 1.8 Å. Each energy is taken against that layer alone. Whatever the equation names is added to the whole layer. Whether such a layer would form, or last at a process's temperature, isn't tested here. Each reactant and product is at its lowest found, in a cell of its own with the whole layer.", "the_layer_alone_in_rev-vdW-DF2": {"copies_by_their_bonds": {"Ti to 3 Si and 1 Ti": 8, "Ti to 1 Si": 8, "Ti to 2 Si": 8, "Ti to 4 Si and 2 Ti": 8}, "contacts_of_bonding_length_between_copies": {"Ti–Ti": 104}, "it_rebuilds_the_face": "It moves atoms of the slab by up to about 0.9 Å."}, "search": "The learned potential PET-MAD began 18 scans and 40 guesses with the bonds half made, and refined the lowest. DFT tried 2 of its lowest paths, and a lower one may exist. Moves between sites are taken to be faster than the step.", "known_errors": ["Against 15 barriers of small molecules on Ru, Rh, Ir and NiAl, derived from measurements (three are those of functionals that match molecular beams, one of them RPBE), the mean absolute error was 0.41 eV (46% of the mean size) in rev-vdW-DF2, 0.50 (55%) in r²SCAN+rVV10, 0.35 (39%) in optB88-vdW and 0.16 (18%) in RPBE. On average rev-vdW-DF2 put the 7 from the gas 0.56 eV (77%) too low, the 5 splittings on the surface 0.29 eV (31%) too low and the 3 recombinations 0.28 eV (22%) too high. In rev-vdW-DF2, 29 differences between them of over 0.2 eV (0.87 on average) were 58% off, and 86% had the right sign. So rev-vdW-DF2 missed our pass mark (0.2 eV and 25%, with differences under 50% off and 85% right in sign). RPBE met it. Trends between faces are barely tested. No measured case had a halogen, a precursor or a large ligand, or was on Mo or a silicide.", "In all 26 whole reactions that were checked against tabulated enthalpies (of metal halides, carbonyls and RuO₄), all four methods put the way from the gaseous precursor to the film too far uphill, by a mean 1.6 to 1.9 eV a molecule (47% to 57% of the mean size). Their spread doesn't show this error, and how it's shared among the steps is unknown.", "That check is of clean faces. Among spectators only two values were checked, water's binding among O on Ru and CO's barrier to burning among O on Rh (with 0.44 of a layer, against the measured 0.5), and the mean absolute error was 0.18 eV (20% of the mean size) in rev-vdW-DF2, 0.33 (37%) in r²SCAN+rVV10, 0.18 (21%) in optB88-vdW and 0.27 (30%) in RPBE. These are too few for a pass.", "A lower arrangement may exist. A fragment that is no step's reactant has seldom had such a start.", "Of 161 random states and tops on covered faces, a search twice as long from another seed found one lower by over 0.1 eV for 29 (18%), by 1.12 eV at most, and only a higher one for 25. It found one for 1 of the 2 that had none.", "In 14 random cases with no spin in the narrower cells, VASP's r²SCAN+rVV10 gave the saddles' heights over their two ends within 0.008 eV of this program's on average (1.0% of their mean size), and 0.04 eV at worst."], "outcome": "The top is a saddle that was converged on DFT's forces, with a negative curvature along its mode. DFT relaxations from its two sides gave the structures before and after it. Those could stop at 0.05 eV/Å, so either may be a shelf and no true minimum.", "top_above_the_reactants_eV": {"covered": {"rev-vdW-DF2": 0.31, "r²SCAN+rVV10": 0.45, "optB88-vdW": 0.39, "RPBE": 0.62, "range": "0.31 eV, 70% of their mean size (0.14 eV without RPBE)"}, "clean": {"rev-vdW-DF2": 1.11, "r²SCAN+rVV10": 1.12, "optB88-vdW": 1.13, "RPBE": 1.3}}, "top_above_the_free_molecule_eV": {"covered": {"rev-vdW-DF2": -3.3, "r²SCAN+rVV10": -3.32, "optB88-vdW": -3.19, "RPBE": -0.33, "range": "2.99 eV, 118% of their mean size (0.13 eV without RPBE)", "signs": "agree"}, "clean": {"rev-vdW-DF2": -0.13, "r²SCAN+rVV10": -0.24, "optB88-vdW": -0.25, "RPBE": 1.78}}, "rise_of_the_top_from_the_clean_face_eV": {"rev-vdW-DF2": -3.17, "r²SCAN+rVV10": -3.08, "optB88-vdW": -2.94, "RPBE": -2.11, "range": "1.06 eV, 38% of their mean size (0.23 eV without RPBE)", "signs": "agree"}, "rates": {"about": "By transition-state theory, at kT/h over the highest in free energy of the top and the two sides, with no tunnelling, diffusion or count of equivalent paths. Where two fragments meet, a constant is per site, and is to be multiplied by both coverages. The adsorbate's atoms vibrate harmonically on a rigid slab, with imaginary modes and those under 50 cm⁻¹ raised to that, which understates the entropy of what is loosely bound. They leave out the layer's own vibrations and the entropy of its arrangements. The products apart have no energy here, so no rise to them is counted.", "°C": [200, 300, 400], "forward": {"rev-vdW-DF2_zero_point_change_to_the_top_eV": -0.15, "rev-vdW-DF2_prefactor_over_the_top_at_300_°C_per_s": "2.7e+12", "log10_rate_constant_per_s": {"rev-vdW-DF2": [10.7, 11.0, 11.2], "r²SCAN+rVV10": [9.2, 9.7, 10.2], "optB88-vdW": [9.9, 10.3, 10.7], "RPBE": [7.4, 8.3, 8.9], "range": [3.3, 2.7, 2.3], "range_without_RPBE": [1.5, 1.3, 1.0]}}, "from_the_gas": {"about": "Of an ideal gas that is trapped at every collision, and then either leaves or takes this step, on 15 sites a nm².", "collisions_per_site_and_s_at_10_Pa": [5200.0, 4700.0, 4300.0], "log10_chance_per_collision": {"rev-vdW-DF2": [0.0, 0.0, 0.0], "r²SCAN+rVV10": [0.0, 0.0, 0.0], "optB88-vdW": [0.0, 0.0, 0.0], "RPBE": [-1.1, -2.2, -3.0], "range": [1.1, 2.2, 3.0], "range_without_RPBE": [0.0, 0.0, 0.0]}}}, "in_rev-vdW-DF2": {"apart": {"Ti(N(CH3)2)3(Cp)*": "Ti to 2 Ti; N to 1 Ti (×2); C to 1 Ti (×3); H to 1 Ti (×3); C to 3 Ti (×2); C to 2 Ti"}, "along_the_path": {"before": {"eV_against_the_top_on_the_structures_mesh": -0.19, "parting_C7–H10_Å": 1.16, "bonded": "Ti to 4 Ti; N to 1 Ti (×2); C to 1 Ti (×4); H to 1 Ti (×4); C to 2 Ti (×2); C to 3 Ti"}, "top": {"eV_against_the_top_on_the_structures_mesh": 0.0, "parting_C7–H10_Å": 1.46, "bonded": "Ti to 4 Ti; N to 1 Ti (×2); C to 2 Ti (×3); H to 2 Ti; C to 1 Ti (×3); H to 1 Ti (×3); C to 3 Ti"}, "after": {"eV_against_the_top_on_the_structures_mesh": -1.17, "parting_C7–H10_Å": 2.92, "bonded": "Ti to 4 Ti; N to 1 Ti (×2); C to 2 Ti (×3); H to 3 Ti; C to 1 Ti (×3); H to 1 Ti (×3); C to 3 Ti"}}, "at_the_top": {"bonds_to_the_slab_Å": {"Ti1–Ti(l)": [3.18, 3.24, 3.27, 3.34], "N6–Ti(l)": [2.13], "C7–Ti(l)": [2.31, 2.67], "H10–Ti(l)": [1.86, 1.99], "C11–Ti(l)": [2.51], "H12–Ti(l)": [2.1], "N15–Ti(l)": [2.1], "C29–Ti(l)": [2.02], "C31–Ti(l)": [2.33, 2.38], "C33–Ti(l)": [2.36], "H34–Ti(l)": [1.88], "C35–Ti(l)": [2.11, 2.29], "H36–Ti(l)": [2.07], "C37–Ti(l)": [2.36, 2.38, 2.63]}, "own_bonds_Å": {"Ti1–N6": 2.1, "C2–N6": 1.48, "N6–C7": 1.44, "C11–H12": 1.14, "Ti1–N15": 2.11, "C11–N15": 1.46, "N15–C16": 1.47, "Ti1–N24": 1.97, "C20–N24": 1.45, "N24–C25": 1.45, "C29–C31": 1.49, "Ti1–C33": 2.15, "C31–C33": 1.51, "Ti1–H34": 1.95, "C33–H34": 1.26, "C33–C35": 1.53, "C35–H36": 1.15, "C29–C37": 1.49, "C35–C37": 1.52}, "bader_charge_e": "not given, as its basins were doubtful", "work_function_eV": {"the_layer_alone": 3.52, "with_it": 3.2}, "moment_of_the_cell_μB": {"the_layer_alone": 6.02, "with_it": 1.31}, "wavenumbers_cm-1": "959i 60 68 77 81 91 104 112 123 126 137 150 175 180 195 197 209 219 221 229 252 264 278 288 306 318 335 345 356 356 424 437 463 478 520 527 533 539 655 663 665 704 778 849 865 866 884 906 927 937 954 996 1015 1017 1023 1030 1041 1056 1076 1078 1091 1100 1105 1106 1111 1130 1142 1154 1174 1179 1181 1212 1235 1259 1278 1353 1371 1377 1383 1394 1396 1400 1414 1418 1421 1423 1427 1429 1433 1436 1444 1455 1527 2462 2504 2808 2830 2832 2839 2849 2851 2863 2874 2923 2933 2936 2948 2949 2985 2989 3030 3035 3037 3044", "sum_of_the_atoms_moments_without_their_signs_μB": {"about": "Some moments are opposed, so a change in the cell's moment may be one of their order.", "the_layer_alone": 6.6, "with_it": 3.7}, "structure_Å": "Ti1 0.00 0.00 4.29; C2 2.89 -0.46 5.48; H3 3.09 -1.19 6.28; H4 2.55 0.48 5.93; H5 3.86 -0.27 4.96; N6 1.85 -0.97 4.55; C7 2.12 -2.32 4.15; H8 1.23 -2.98 4.09; H9 2.90 -2.81 4.76; H10 2.86 -2.52 2.91; C11 -1.46 -2.67 4.93; H12 -1.43 -3.44 4.08; H13 -0.50 -2.83 5.45; H14 -2.28 -3.00 5.57; N15 -1.65 -1.30 4.45; C16 -2.80 -0.63 5.09; H17 -2.93 0.37 4.65; H18 -3.73 -1.20 4.92; H19 -2.63 -0.51 6.18; C20 -0.34 1.74 6.85; H21 -0.47 2.54 6.11; H22 -1.27 1.69 7.47; H23 0.48 2.03 7.54; N24 -0.07 0.47 6.20; C25 0.12 -0.56 7.21; H26 0.45 -1.51 6.77; H27 0.87 -0.26 7.96; H28 -0.82 -0.76 7.78; C29 1.50 3.92 4.23; H30 1.85 4.32 5.19; C31 1.42 2.47 3.92; H32 2.09 1.81 4.49; C33 -0.03 2.09 3.77; H34 -0.39 1.28 2.88; C35 -0.71 3.41 3.42; H36 -1.63 3.70 4.04; C37 0.35 4.50 3.49; H38 -0.01 5.48 3.86; Ti(l) 0.30 -0.94 1.10; Ti(l) -1.78 -2.08 2.50; Ti(l) 2.58 -0.70 2.57; Ti(l) 1.03 1.66 1.71; Ti(l) 1.41 -3.21 1.74; Ti(l) 2.39 3.95 2.41; Ti(l) -0.17 3.93 1.26; Ti(l) -2.43 2.68 2.43; Ti(l) 0.49 6.43 1.71"}}, "notes": ["Ti(N(CH3)2)3(Cp)* is bound differently on the clean face (N to 1 Si), so the two faces' values are of unlike states.", "Ti(N(CH3)2)3(Cp)* is taken as it lands from the gas, with no full bond from its Ti to the slab. A form with one may be much lower, and may be the one in which it lands on another face.", "The two faces' tops are bound in unlike ways, so their difference includes a change of path."], "doubts": ["Some of these results are doubtful; see the notes after them."], "notes_on_the_results": {"doubts": ["Ti(N(CH3)2)3(Cp)* had the program's warning on its electronic state: changed order.", "In rev-vdW-DF2 1 of 4 starts of Ti(N(CH3)2)3(Cp)* didn't stay as they were. The lowest of those became Ti(cyclo[CCHCHCHCH])(N(CH3)2)3* + H*, 1.24 eV below the given state, which may be short-lived.", "The top had the program's warning on its electronic state: changed order.", "The layer alone has a moment in r²SCAN+rVV10 that differs from rev-vdW-DF2's by over 2 μB, so that energy may include the slab's own magnetism."]}, "run_times": ["a search for a fragment's layers with the learned potential PET-MAD (139 atoms): 6,732 s on 16 vCPUs (AMD EPYC).", "anneals by molecular dynamics, and relaxations with a learned potential, and not DFT (128 atoms): 128 s on one shared H100.", "relaxations with a learned potential, and not DFT (128 atoms): 1 s on one shared H100.", "rev-vdW-DF2 relaxation of a slab in our DFT code, 4 runs (128 atoms): 596 to 873 s each on 16 vCPUs (AMD EPYC).", "rev-vdW-DF2 single point on a slab in our DFT code, with a search for lower electronic states, 4 runs (128 to 166 atoms): 407 to 1,246 s each on 16 vCPUs (AMD EPYC).", "a search for a fragment's poses with the learned potential PET-MAD (166 atoms): 3,162 s on 16 vCPUs (Intel Xeon).", "a search for a step's saddles with the learned potential PET-MAD (166 atoms): 2,706 s on 16 vCPUs (AMD EPYC).", "rev-vdW-DF2 search for a saddle and its ends in our DFT code, with the learned potential PET-MAD choosing the steps (166 atoms): 5,117 s on 16 vCPUs (AMD EPYC).", "r²SCAN+rVV10 single point on a slab in our DFT code, with a search for lower electronic states, 2 runs (128 to 166 atoms): 966 to 1,576 s each on 16 vCPUs (AMD EPYC).", "optB88-vdW single point on a slab in our DFT code, with a search for lower electronic states, 2 runs (128 to 166 atoms): 341 to 444 s each on 16 vCPUs (AMD EPYC).", "RPBE single point on a slab in our DFT code, with a search for lower electronic states, 2 runs (128 to 166 atoms): 316 to 493 s each on 16 vCPUs (AMD EPYC, Intel Xeon).", "rev-vdW-DF2 force constants of an adsorbate by finite differences in our DFT code, 7 runs (166 atoms): 2,026 to 11,704 s each on 16 vCPUs (AMD EPYC, Intel Xeon)."]}